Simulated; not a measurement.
{"formula": "K2SmP2S7", "space_group": "C2", "property": "second-order optical susceptibility", "method": {"name": "r²SCAN perturbation theory to third order, for the electrons at low frequency with the ions held, on the structure from r²SCAN+rVV10", "program": "Our DFT code, with our own scripts for the figures over directions", "known_error": "In our tests on 17 crystals with gaps over 1.5 eV in r²SCAN, a main entry was typically 15% from the one measured with infrared light and at worst 3 times it, in NaNO₂, and small entries were far rougher."}, "notes": ["The response has local fields but no excitons, and keeps r²SCAN's own gap, which is about 2.7 eV on its k-mesh, though a mesh can miss the band edges.", "d is half of χ⁽²⁾, in Voigt's notation with x along a, y along b and z normal to both. Symmetry, and Kleinman's at low frequency, gives the entries that aren't listed, and all change sign in the inverted crystal.", "A powder's d is Kurtz and Perry's root mean square over orientations, which ignores phase matching. The largest d is a size, without its sign.", "The tests that give the known error had no compound of Sm.", "The remaining notes are on the crystal's structure and ground state.", "Sm is calculated as trivalent, with its 4f electrons held in the core, so their moment and levels are left out. Its PAW file is pslibrary's, regenerated with an added f projector that was set by agreement with VASP.", "Sm's empty 4f level may really lie below the conduction band, and narrow the gap.", "The gap in r²SCAN+rVV10 is usually too narrow, unless a real 4f level lies inside it."], "caution": "The crystal's structure or ground state is in some doubt; see the notes after the results.", "structure": {"cell": {"a": 22.51, "b": 6.695, "c": 8.484, "beta": 78.05}, "sites": [["K", "4c", 0.0263, 0, 0.2248], ["K", "4c", 0.1942, -0.0314, 0.637], ["Sm", "4c", 0.1558, 0.4847, 0.0482], ["P", "4c", 0.0304, 0.4971, 0.8796], ["P", "4c", 0.2004, 0.03, 0.226], ["S", "4c", 0.024, 0.4942, 0.279], ["S", "4c", 0.0819, 0.2483, 0.8832], ["S", "4c", 0.0821, 0.7446, 0.888], ["S", "4c", 0.2173, 0.4868, 0.7152], ["S", "4c", 0.1447, 0.7919, 0.2926], ["S", "4c", 0.1591, 0.276, 0.3401], ["S", "4c", 0.2166, 0.0917, 0.9824]], "relaxed_in": "r²SCAN+rVV10", "starting_structure": "a calculated one from the Materials Project"}, "values": {"powder_d_pm_per_V": 3.58, "largest_d_with_pump_and_harmonic_polarised_alike_pm_per_V": 5.75, "light_polarised_for_that_d": "at θ = 82° from z and φ = 32° from x", "d_pm_per_V": {"d16": -5.33, "d22": 3.66, "d14": -1.04, "d23": 0.91}, "refractive_indices_for_light_polarised": {"at θ = 5° from z and φ = 180° from x": 1.851, "along b": 2.08, "at θ = 85° from z and φ = 0° from x": 2.144}, "miller_ratio_pm_per_V": 0.119}, "ground_state": {"method": "r²SCAN+rVV10", "program": "our DFT code", "energy_above_hull_meV_per_atom": 0, "magnetic_order_without_4f_moments": "none"}, "notes_on_the_results": {"notes": ["Miller's ratio is the powder's d over the cube of the mean linear susceptibility. The run bounds its own numerical error at 0.14 pm/V in an entry of d.", "The remaining notes are on the crystal's structure and ground state.", "The crystal's relaxation moved far from the starting structure."]}, "run_times": {"this_property": ["Our DFT code, r²SCAN DFPT Raman tensors and χ⁽²⁾ with their ground state (24 atoms, 15 k-points, 24-point k-mesh for the field's response in a reduced basis): 26 min on 16 vCPUs (Intel Xeon)."]}}